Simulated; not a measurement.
{"material": "amorphous SiO₂/largely crystalline HfO₂ with an oxide layer of 75% Ba and 25% La", "family": "dipole layers between amorphous silica and largely crystalline hafnia", "design": {"dopant": "Ba", "codopant": "La", "share": 25}, "added_cations_1e14_per_cm2": {"Ba": 5.44, "La": 1.81}, "method": "Learned potentials made this structure. NEP89 quenched the two films, and PET-MAD relaxed them, and then, with every mass set to 25 u, melted the middle of the stack at 5000 K, held it at 3200 K for 4.5 ps, cooled it to 1400 K in 9 ps and then to 100 K, and relaxed it. r²SCAN at 500 eV (PAW, Γ point, dipole correction) then relaxed it for up to 12 steps, towards 0.12 eV/Å. Atoms tagged 0 stayed where the potentials put them, and those tagged 2 moved as one body. The undoped stacks' and crystalline oxides' values were calculated beforehand in the DFT code, with the same PAW files. A threshold shift is the vacuum step of a blank, which is the same stack with a layer of HfO₂, less this stack's.", "check_against_measurements": "This method missed its check: for six elements, differences between mean shifts were 0.32 V off, where 0.25 was allowed and predicting no change gives 0.44. That supports a large change's direction, and not its size. The other quantities are unchecked. No measured shift was compared for Ba.", "limits": "There is no silicon channel, gate metal or fixed charge, and the layer was put at the interface by hand. The potentials have no explicit long-range electrostatics. PET-MAD's energies favour large dipoles more than r²SCAN's do, so it probably exaggerates differences between layers. The slab's free faces can set its gap. The melt's height is fixed by an assumed volume for each oxide, which the added thickness mostly repeats.", "note": "This is one small glass. Its step scatters from glass to glass by 0.6 to 1.2 V, depending on the layer, so only the mean of many is a prediction. A state's shares are as the DFT code divides it among the atoms, and another division would give other shares.", "zero_of_the_shifts": "The blank only adds HfO₂ to HfO₂, which should shift nothing, yet its vacuum step lies 0.26 ± 0.05 V from that of the stack with no layer, for an unknown cause. So the zero of these shifts is unsure by about that much, and those from the blank were mostly more negative than the measured ones.", "threshold_shift_of_all_cells_V": {"mean": -1.266, "standard_error": 0.076, "cells": 128, "mean_from_the_stack_with_no_layer": -1.001}, "r2SCAN": {"vacuum_step_hafnia_less_silica_eV": 0.058, "slab_gap_eV": 3.949, "highest_filled_state_shares": {"O": 0.95, "Si": 0.03, "Hf": 0.0, "La": 0.0, "Ba": 0.02}, "lowest_empty_state_shares": {"O": 0.67, "Si": 0.28, "Hf": 0.0, "La": 0.0, "Ba": 0.04}, "threshold_shift_V": -1.65, "largest_force_left_eV_per_angstrom": 0.115, "dopants": {"Ba": {"effective_coordination_number": 5.36, "oxygen_bond_angstrom": 2.698, "share_of_its_oxygens_on_Si": 0.6, "share_of_its_oxygens_on_Hf": 0.4}, "La": {"effective_coordination_number": 4.44, "oxygen_bond_angstrom": 2.393, "share_of_its_oxygens_on_Si": 0.33, "share_of_its_oxygens_on_Hf": 0.78}}, "Si_O_Si_bridges": 42, "oxygens_on_one_Si": 12, "O_O_bonds": 0}, "structure_from_the_learned_potentials": {"cell_angstrom": [10.5, 10.5, 30.0], "elements": "O O O Si O O Si O O Si Si Si O O Si Si O Si O Si O Si Si Si O O Si O Si O O O Si Si O O Si O O Si O O Si O O O O O O O O O O Si O Si Si O O Si O O O O O O O O Si O O O O O O O Hf Hf Hf Hf Hf Hf O Hf O Hf O O O O Hf O Hf O O O Hf O O Hf O O O O O O Hf Hf O O O O Hf Hf O O O O O O O O O O Hf O O O O O Hf Hf Hf Hf O Hf O Hf O O O O O Hf La O O Ba La Ba Ba O O O O O Ba Ba Ba O O", "tags": "10010000100000111011110111110010001010000100001011110011000110000111010121122221211111121222112222112211111121212121211121222121221122221212122111111111111111111", "positions_angstrom": [[7.012, 7.414, 16.623], [1.394, 6.51, 7.597], [8.62, 4.161, 5.34], [10.47, 6.435, 11.317], [8.257, 10.079, 8.879], [5.277, 7.773, 5.811], [3.845, 8.242, 6.379], [9.301, 0.424, 6.778], [5.0, 8.27, 10.367], [4.896, 7.31, 9.09], [1.675, 0.043, 8.965], [8.517, 4.153, 8.468], [9.757, 8.275, 7.511], [2.667, 0.768, 7.928], [8.437, 10.141, 10.513], [7.008, 2.352, 11.385], [5.019, 0.165, 10.994], [6.628, 7.547, 6.665], [4.345, 5.979, 9.829], [3.631, 0.973, 10.972], [3.836, 2.123, 9.853], [4.486, 9.618, 14.176], [4.367, 3.67, 6.382], [5.731, 9.25, 11.415], [9.903, 9.804, 10.899], [0.722, 7.31, 12.409], [7.838, 5.12, 11.282], [1.291, 2.66, 15.879], [2.022, 5.938, 6.214], [6.277, 7.185, 8.232], [7.294, 9.133, 11.117], [3.202, 4.806, 6.248], [3.911, 0.792, 6.918], [8.727, 9.536, 7.429], [6.374, 2.665, 9.876], [3.847, 7.892, 7.983], [1.146, 1.108, 16.46], [3.892, 2.138, 5.96], [4.679, 3.568, 7.972], [0.535, 7.675, 8.318], [0.061, 2.708, 6.508], [7.953, 3.597, 11.849], [7.195, 4.681, 6.01], [7.486, 8.92, 6.597], [1.434, 8.998, 8.561], [0.747, 5.16, 5.498], [8.872, 6.214, 11.842], [3.81, 9.864, 6.137], [0.089, 7.012, 9.734], [7.939, 1.076, 11.17], [4.775, 0.738, 14.386], [5.517, 9.069, 13.006], [7.202, 4.192, 7.548], [10.064, 4.243, 6.159], [3.01, 9.16, 13.904], [4.63, 5.539, 11.481], [5.148, 2.332, 8.9], [7.341, 6.294, 5.949], [0.371, 0.977, 8.764], [4.517, 2.068, 13.446], [2.318, 0.141, 10.461], [2.702, 7.331, 5.625], [9.688, 4.899, 7.61], [8.979, 2.593, 8.584], [5.714, 4.137, 5.532], [5.853, 2.271, 12.516], [3.723, 4.231, 11.492], [8.211, 5.029, 9.724], [9.943, 1.676, 7.633], [6.298, 5.528, 11.557], [5.21, 1.019, 7.913], [4.249, 6.397, 12.776], [10.028, 0.8, 24.66], [4.093, 3.291, 14.37], [1.272, 1.407, 19.986], [1.278, 3.194, 22.644], [3.031, 4.611, 23.126], [1.278, 1.948, 24.232], [8.284, 7.193, 24.235], [1.271, 3.324, 20.482], [6.53, 4.612, 23.125], [10.035, 0.084, 19.213], [1.342, 6.803, 18.63], [8.022, 3.119, 20.562], [6.366, 3.6, 16.087], [1.202, 7.919, 20.355], [4.759, 9.717, 19.074], [8.29, 8.442, 22.653], [0.45, 5.942, 15.858], [1.28, 5.721, 22.845], [10.031, 9.857, 23.138], [1.282, 8.443, 22.652], [2.86, 0.279, 19.306], [1.727, 4.109, 18.73], [10.034, 8.489, 24.615], [3.03, 8.491, 24.608], [8.279, 1.946, 24.23], [3.028, 3.244, 24.601], [3.155, 7.01, 20.483], [0.894, 4.36, 16.881], [10.029, 3.242, 24.606], [4.779, 0.473, 22.842], [6.442, 1.96, 21.165], [8.717, 9.122, 18.822], [6.584, 9.726, 20.977], [0.894, 10.446, 15.412], [4.784, 8.226, 20.489], [3.191, 5.876, 18.603], [4.781, 5.725, 22.837], [2.991, 5.123, 16.667], [6.527, 3.242, 24.596], [6.715, 2.824, 18.875], [3.028, 9.859, 23.135], [6.275, 0.72, 19.544], [3.034, 6.048, 24.654], [4.338, 1.701, 19.525], [8.282, 0.469, 22.846], [9.934, 4.001, 20.88], [9.861, 7.06, 20.456], [2.556, 0.865, 17.338], [3.029, 0.803, 24.657], [8.569, 1.348, 19.682], [1.277, 0.471, 22.847], [4.777, 3.199, 22.642], [6.529, 9.86, 23.134], [4.583, 4.463, 18.805], [6.531, 6.049, 24.653], [3.06, 4.139, 21.03], [8.285, 3.194, 22.644], [8.282, 5.722, 22.842], [5.819, 8.732, 17.31], [4.988, 3.431, 20.471], [4.778, 1.949, 24.226], [4.782, 7.195, 24.232], [10.03, 6.047, 24.658], [10.031, 4.609, 23.13], [9.517, 4.017, 17.525], [1.281, 7.194, 24.237], [10.053, 9.617, 21.033], [6.532, 8.491, 24.606], [3.035, 9.618, 20.988], [4.78, 8.447, 22.65], [6.527, 0.802, 24.655], [8.269, 8.259, 20.58], [8.018, 2.385, 16.993], [3.286, 1.555, 12.428], [10.337, 1.102, 17.47], [5.945, 5.908, 14.701], [4.324, 3.066, 16.788], [9.07, 6.559, 17.74], [2.145, 4.272, 9.533], [6.64, 0.186, 17.594], [6.54, 7.381, 19.972], [4.329, 7.45, 18.038], [6.616, 4.553, 21.006], [0.618, 4.947, 11.269], [2.027, 8.202, 16.179], [0.833, 9.834, 12.855], [2.05, 5.144, 13.461], [4.887, 8.94, 15.612], [1.302, 9.41, 18.927]]}, "structure_after_r2SCAN": {"cell_angstrom": [10.5, 10.5, 30.0], "elements": "O O O Si O O Si O O Si Si Si O O Si Si O Si O Si O Si Si Si O O Si O Si O O O Si Si O O Si O O Si O O Si O O O O O O O O O O Si O Si Si O O Si O O O O O O O O Si O O O O O O O Hf Hf Hf Hf Hf Hf O Hf O Hf O O O O Hf O Hf O O O Hf O O Hf O O O O O O Hf Hf O O O O Hf Hf O O O O O O O O O O Hf O O O O O Hf Hf Hf Hf O Hf O Hf O O O O O Hf La O O Ba La Ba Ba O O O O O Ba Ba Ba O O", "tags": "10010000100000111011110111110010001010000100001011110011000110000111010121122221211111121222112222112211111121212121211121222121221122221212122111111111111111111", "positions_angstrom": [[7.224, 7.448, 16.472], [1.394, 6.51, 7.597], [8.62, 4.161, 5.34], [10.503, 6.408, 11.306], [8.257, 10.079, 8.879], [5.277, 7.773, 5.811], [3.845, 8.242, 6.379], [9.301, 0.424, 6.778], [5.018, 8.265, 10.365], [4.896, 7.31, 9.09], [1.675, 0.043, 8.965], [8.517, 4.153, 8.468], [9.757, 8.275, 7.511], [2.667, 0.768, 7.928], [8.484, 10.118, 10.503], [7.06, 2.333, 11.343], [5.048, 0.147, 10.97], [6.628, 7.547, 6.665], [4.375, 5.967, 9.816], [3.661, 0.956, 10.967], [3.852, 2.118, 9.859], [4.598, 9.62, 14.142], [4.367, 3.67, 6.382], [5.782, 9.24, 11.393], [9.961, 9.79, 10.858], [0.776, 7.273, 12.386], [7.876, 5.108, 11.275], [1.515, 2.68, 15.785], [2.022, 5.938, 6.214], [6.277, 7.185, 8.232], [7.34, 9.101, 11.074], [3.202, 4.806, 6.248], [3.911, 0.792, 6.918], [8.727, 9.536, 7.429], [6.404, 2.648, 9.846], [3.847, 7.892, 7.983], [1.372, 1.137, 16.38], [3.892, 2.138, 5.96], [4.679, 3.568, 7.972], [0.535, 7.675, 8.318], [0.061, 2.708, 6.508], [8.022, 3.573, 11.797], [7.195, 4.681, 6.01], [7.486, 8.92, 6.597], [1.434, 8.998, 8.561], [0.747, 5.16, 5.498], [8.908, 6.201, 11.837], [3.81, 9.864, 6.137], [0.101, 7.0, 9.728], [7.984, 1.05, 11.156], [4.862, 0.743, 14.347], [5.641, 9.074, 12.987], [7.202, 4.192, 7.548], [10.064, 4.243, 6.159], [3.134, 9.156, 13.826], [4.668, 5.531, 11.466], [5.148, 2.332, 8.9], [7.341, 6.294, 5.949], [0.371, 0.977, 8.764], [4.588, 2.066, 13.413], [2.34, 0.136, 10.454], [2.702, 7.331, 5.625], [9.688, 4.899, 7.61], [8.979, 2.593, 8.584], [5.714, 4.137, 5.532], [5.917, 2.256, 12.474], [3.771, 4.219, 11.466], [8.218, 5.048, 9.709], [9.943, 1.676, 7.633], [6.335, 5.494, 11.552], [5.21, 1.019, 7.913], [4.288, 6.406, 12.743], [10.281, 0.767, 24.565], [4.208, 3.312, 14.315], [1.537, 1.4, 19.9], [1.532, 3.16, 22.549], [3.284, 4.578, 23.03], [1.532, 1.915, 24.137], [8.538, 7.16, 24.14], [1.527, 3.311, 20.395], [6.784, 4.579, 23.029], [10.289, 0.094, 19.127], [1.599, 6.815, 18.536], [8.278, 3.104, 20.476], [6.551, 3.571, 15.973], [1.472, 7.928, 20.264], [5.013, 9.708, 18.976], [8.543, 8.409, 22.557], [0.668, 5.953, 15.777], [1.533, 5.688, 22.75], [10.284, 9.824, 23.043], [1.535, 8.409, 22.556], [3.116, 0.274, 19.213], [1.956, 4.12, 18.648], [10.288, 8.456, 24.519], [3.283, 8.458, 24.513], [8.533, 1.913, 24.135], [3.281, 3.21, 24.505], [3.421, 6.998, 20.39], [1.111, 4.373, 16.813], [10.282, 3.209, 24.51], [5.032, 0.439, 22.746], [6.695, 1.935, 21.072], [8.987, 9.128, 18.709], [6.834, 9.701, 20.886], [1.095, 10.457, 15.36], [5.055, 8.217, 20.395], [3.442, 5.88, 18.521], [5.035, 5.692, 22.742], [3.228, 5.136, 16.577], [6.781, 3.209, 24.501], [6.938, 2.81, 18.789], [3.281, 9.826, 23.039], [6.531, 0.712, 19.456], [3.288, 6.015, 24.558], [4.586, 1.694, 19.421], [8.535, 0.436, 22.75], [10.188, 3.972, 20.788], [10.127, 7.064, 20.358], [2.787, 0.903, 17.25], [3.283, 0.769, 24.561], [8.805, 1.339, 19.578], [1.531, 0.437, 22.752], [5.03, 3.166, 22.546], [6.783, 9.827, 23.038], [4.813, 4.449, 18.716], [6.785, 6.016, 24.557], [3.312, 4.119, 20.935], [8.539, 3.16, 22.548], [8.536, 5.689, 22.746], [6.048, 8.746, 17.22], [5.237, 3.413, 20.377], [5.032, 1.915, 24.131], [5.036, 7.162, 24.136], [10.284, 6.014, 24.562], [10.285, 4.575, 23.034], [9.738, 4.037, 17.421], [1.535, 7.161, 24.141], [10.31, 9.616, 20.932], [6.786, 8.458, 24.51], [3.277, 9.594, 20.882], [5.034, 8.414, 22.554], [6.781, 0.769, 24.559], [8.54, 8.255, 20.475], [8.217, 2.376, 16.9], [3.338, 1.554, 12.42], [10.579, 1.148, 17.404], [5.999, 5.899, 14.704], [4.509, 3.042, 16.745], [9.289, 6.598, 17.594], [2.178, 4.277, 9.539], [6.881, 0.193, 17.487], [6.811, 7.388, 19.836], [4.584, 7.44, 17.944], [6.87, 4.528, 20.905], [0.627, 4.914, 11.244], [2.249, 8.22, 16.181], [0.909, 9.765, 12.851], [2.12, 5.119, 13.464], [5.011, 8.95, 15.57], [1.556, 9.416, 18.814]]}, "run_times": ["melt and quench of 2 cells with the learned potential PET-MAD, 64 runs (161 atoms): 2,527 to 5,559 s each on 4 vCPUs (AMD EPYC, Intel Xeon).", "r²SCAN relaxation, 128 runs (161 atoms): 138 to 1,475 s each on 16 vCPUs (AMD EPYC, Intel Xeon).", "HSE06 single point, 4 runs (161 atoms): 414 to 770 s each on 16 vCPUs (AMD EPYC, Intel Xeon)."]}